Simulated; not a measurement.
{"formula": "Na3MoO3F3", "space_group": "R3", "property": "piezoelectric response", "method": {"name": "r²SCAN, from the Berry phases and stresses of strained cells, the Born charges and the vibrations at Γ, at 0 K", "program": "dft", "known_error": "In our tests of r²SCAN on three crystals like wurtzite, d₃₃ was 2 to 20% from the measured one, and a soft crystal's coefficients, or those whose electrons' and atoms' parts largely cancel, can be much further off."}, "notes": ["The coefficients are the independent ones of one domain, in Voigt's notation, with x along a and y in the plane of a and b. e is for a held strain, and d for a free crystal. Both change sign in the inverted crystal.", "The remaining notes are on the crystal's structure and ground state.", "In a wide-gap oxide of Ti, V, Nb, Ta, Mo or W, the gap in r²SCAN is typically 0 to 15% below the measured edge of absorption, by our tests."], "values": {"largest_longitudinal_e_C_per_m2": 0.48, "largest_longitudinal_d_pC_per_N": 8.3, "largest_shear_d_pC_per_N": 8.2, "size_of_hydrostatic_d_pC_per_N": 5.0, "largest_longitudinal_g_mV_m_per_N": 146, "largest_thickness_coupling_k2_percent": 5.9, "largest_shear_thickness_coupling_k2_percent": 2.9, "largest_clamped_film_e31f_C_per_m2": 0.17, "largest_harvesting_figure_GPa": 0.53, "e_C_per_m2": {"e11": -0.01, "e14": 0.01, "e15": 0.2, "e22": 0.03, "e31": 0.05, "e33": 0.48}, "d_pC_per_N": {"d11": 0.5, "d14": 0.7, "d15": 7.3, "d22": 0.8, "d31": -1.6, "d33": 8.3}, "elastic_constants_GPa": {"C11": 93.8, "C12": 39.3, "C13": 32.5, "C33": 71.3, "C44": 28.2, "C14": 2.2, "C15": -5.3}}, "structure": {"cell": {"a": 5.591, "c": 14.544}, "sites": [["Na", "3a", 0, 0, 0], ["Na", "3a", 0, 0, 0.2187], ["Na", "3a", 0, 0, 0.502], ["Mo", "3a", 0, 0, 0.7279], ["O", "9b", 0.029, 0.4064, 0.4448], ["F", "9b", 0.0796, 0.6916, 0.291]], "relaxed_in": "r²SCAN", "starting_structure": "a measured one from the Crystallography Open Database"}, "ground_state": {"method": "r²SCAN", "program": "dft", "energy_above_hull_meV_per_atom": 0, "magnetic_order": "none"}, "notes_on_the_results": {"notes": ["The longitudinal e is largest in size along c, at +0.48 C/m². Of that, +0.23 comes from the electrons with the atoms held, and +0.25 from the atoms' shifts, to which the vibration at 234 cm⁻¹ (64% Na and 23% F, by kinetic energy) gives +0.24.", "A plate's most nearly longitudinal thickness vibration has a coupling k² of up to 5.9%, with the plate's normal along c. Along it, the static permittivity with the cell held is 6.0, and the stiffness against stretching is 71 GPa. A shear thickness vibration's k² is up to 2.9%, with the normal along (x, y, z) = (0.61, 0.50, 0.61). Its motion is along (x, y, z) = (−0.45, −0.32, 0.83), with an e of 0.19 C/m² in size and a stiffness at zero field of 23.6 GPa. The static permittivity along that normal is 6.0.", "In a film that its substrate holds in the plane, the transverse coefficient e₃₁,f, which is the charge on its faces for a stretch in the plane, is up to 0.17 C/m² in size, with the film's normal along (x, y, z) = (0.00, 0.10, 0.99). With that normal, e₃₁,f is −0.17 C/m² for a stretch along (x, y, z) = (0.99, −0.11, 0.01), against −0.16 for one across that. Of the −0.17, −0.12 comes from the electrons with the atoms held, and −0.05 from the atoms' shifts, to which the vibration at 234 cm⁻¹ (64% Na and 23% F, by kinetic energy) gives −0.12. The harvesting figure e₃₁,f²/ε is up to 0.53 GPa, with the normal along (x, y, z) = (0.00, 0.10, 0.99), where the film's relative permittivity is 6.3.", "In size, the largest longitudinal d is 8.3 pC/N, along c. The largest voltage coefficient g of a plate with electrodes on its faces, which is d over the free crystal's permittivity, both along its normal, is 146 mV m/N, along c. The largest shear coefficient of any cut is 8.2 pC/N in size, with the field along (x, y, z) = (0.61, 0.61, 0.50), and the shear in a plane that contains the field. The hydrostatic coefficient, which is the polarisation that an equal pressure on all sides gives, is 5.0 pC/N in size. For a field along the polar axis, in whichever sense gives the larger result, the least of the three principal strain coefficients is −1.6 pC/N."]}, "run_times": {"this_property": ["r²SCAN DFPT Γ-point phonons, permittivity and Born charges with their ground state (10 atoms, 4×4×4 k-mesh, further k-points of its own for the field's response): 13 s on 16 vCPUs (AMD EPYC).", "r²SCAN single point with Berry-phase polarisation, 5 runs (10 atoms, 5×5×5 k-mesh): 7 to 14 s each on 4 vCPUs (AMD EPYC), summing to 59 s.", "Together these used 7.4 vCPU-minutes."]}}